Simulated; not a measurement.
{"formula": "C13H19ClO3", "space_group": "P2_1", "property": "effective masses", "method": {"name": "r²SCAN+rVV10 without spin–orbit coupling or phonons, as the bare bands' conductivity masses, averaged over each edge's carriers at 300 K", "program": "The DFT code and BoltzTraP2 26.3.1"}, "notes": ["A carrier's mass is the harmonic mean over directions.", "The distance to the next band is the least at one k-point, among the states within 0.1 eV of the edge.", "A density-of-states mass gives the effective density of states at 300 K, and can lie under the conductivity mass where a band isn't parabolic.", "Values are capped at 50 mₑ. A heavier mass is only rough, and the interpolation's noise can make it far too light.", "Coordinates of k are in the reciprocal axes of the conventional cell.", "The remaining notes are on the crystal's structure and ground state.", "In a crystal of molecules, the gap in r²SCAN+rVV10 was typically 35 to 45% narrower than by G₀W₀ in our tests."], "values": {"electron_mass_mₑ": 38, "electron_masses_by_direction_mₑ": {"along a": 17, "along b": "over 50", "normal to the ab plane": "over 50"}, "electron_density_of_states_mass_mₑ": 14, "effective_density_of_conduction_states_at_300_K_per_cm3": 1.3e+21, "conduction_bottom_at": "zone-boundary point k = (0.5, 0, −0.5)", "distance_to_the_next_conduction_band_eV": 0.0, "hole_mass_mₑ": 13, "hole_masses_by_direction_mₑ": {"along b": 4.6, "along c": "over 50", "normal to the bc plane": "over 50"}, "hole_density_of_states_mass_mₑ": 14, "effective_density_of_valence_states_at_300_K_per_cm3": 1.3e+21, "valence_top_at": "zone-boundary point k = (0, 0.5, 0.5)", "distance_to_the_next_valence_band_eV": 0.0}, "structure": {"cell": {"a": 7.18, "b": 6.843, "c": 12.274, "beta": 92.24}, "sites": [["C", "2a", -0.0041, 0, 0.1567], ["C", "2a", 0.0082, 0.7861, 0.1972], ["C", "2a", 0.1813, 0.7899, 0.5187], ["C", "2a", 0.1863, 0.9646, 0.5949], ["C", "2a", 0.1981, 0.0806, 0.1727], ["C", "2a", 0.2129, 0.7662, 0.237], ["C", "2a", 0.2216, 0.1008, 0.295], ["C", "2a", 0.2355, 0.8882, 0.3416], ["C", "2a", 0.2369, 0.2641, 0.1096], ["C", "2a", 0.2945, 0.8157, 0.037], ["C", "2a", 0.3167, 0.8934, 0.1532], ["C", "2a", 0.3703, 0.7232, 0.4829], ["C", "2a", 0.4753, 0.4233, 0.8217], ["H", "2a", 0.0261, 0.182, 0.8679], ["H", "2a", 0.0451, 0.5095, 0.9298], ["H", "2a", 0.0867, 0.258, 0.7378], ["H", "2a", 0.0459, 0.0104, 0.6129], ["H", "2a", 0.1033, 0.5878, 0.7994], ["H", "2a", 0.0978, 0.6718, 0.5514], ["H", "2a", 0.1352, 0.3771, 0.1279], ["H", "2a", 0.1503, 0.7968, 0.0082], ["H", "2a", 0.2282, 0.2365, 0.0218], ["H", "2a", 0.2632, 0.0863, 0.5612], ["H", "2a", 0.2639, 0.617, 0.2482], ["H", "2a", 0.3638, 0.6739, 0.0321], ["H", "2a", 0.3613, 0.914, 0.9802], ["H", "2a", 0.3627, 0.5748, 0.4494], ["H", "2a", 0.3753, 0.3221, 0.1309], ["H", "2a", 0.4031, 0.2828, 0.8208], ["H", "2a", 0.4164, 0.5137, 0.8851], ["H", "2a", 0.4821, 0.7332, 0.545], ["H", "2a", 0.4437, 0.494, 0.7437], ["O", "2a", 0.0935, 0.853, 0.4173], ["O", "2a", 0.2232, 0.2477, 0.3495], ["O", "2a", 0.4067, 0.8621, 0.3991], ["Cl", "2a", 0.3009, 0.8999, 0.7232]], "relaxed_in": "r²SCAN+rVV10", "starting_structure": "a measured one from the Crystallography Open Database"}, "ground_state": {"method": "r²SCAN+rVV10", "program": "dft", "energy_above_hull_meV_per_atom": 172, "magnetic_order": "none"}, "notes_on_the_results": {"notes": ["Electrons, whose edge lies at the zone-boundary point k = (0.5, 0, −0.5): 16.8 mₑ along a, 67 along b and 210 normal to the ab plane, with a harmonic mean of 37.8. Their density-of-states mass, with all bands and valleys, is 14.2 mₑ. At the edge's own wavevector, the next band lies 0.05 eV higher. Among the states within 0.1 eV of the edge, that vertical distance falls to zero.", "Holes, whose edge lies at the zone-boundary point k = (0, 0.5, 0.5): 4.57 mₑ along b, 75 along c and 130 normal to the bc plane, with a harmonic mean of 12.5. Their density-of-states mass, with all bands and valleys, is 14.1 mₑ. Two bands meet at the edge, to within 5 meV.", "The remaining notes are on the crystal's structure and ground state.", "Its volume ends 7% smaller than in the measured structure from which it began. The calculation leaves out thermal and zero-point expansion."], "on_the_method": {"known_error": "We have no test on crystals of molecules or on bands as narrow as its electrons' and holes', whose masses depend strongly on the functional, and whose real carriers often hop as small polarons."}}, "run_times": {"this_property": ["r²SCAN+rVV10 single point with band energies, 5 runs (72 atoms, 18 k-points): from 20 s (bands at 30 k-points) to 3.2 min (bands at 189 k-points) on 16 vCPUs, summing to 7.0 min.", "BoltzTraP2, band interpolation and Boltzmann transport (72 atoms, 4 bands, 235 irreducible k-points): 3 s on 4 vCPUs (Intel Xeon).", "Together these used 1.9 vCPU-hours."]}}